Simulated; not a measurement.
{"formula": "PbTaSe2", "space_group": "P-6m2", "property": "relaxed structure and ground state", "method": {"name": "BLYP", "program": "dft", "in_general": "The crystal is relaxed with density functional theory in a plane-wave PAW code, using BLYP, a GGA functional, with spin. DFT starts from a learned potential's guess (PET-MAD or PET-OMat) where that lies near the starting structure, and from the starting structure too where the guess goes far. A few collinear magnetic orders are tried wherever a moment survives, and the relaxation keeps the starting symmetry unless such an order lowers it. All this is at 0 K, for perfectly ordered crystals, without zero-point energy, spin–orbit coupling, a Hubbard U or long-range dispersion forces."}, "structure": {"cell": {"a": 3.571, "c": 9.697}, "sites": [["Pb", "1a", 0, 0, 0], ["Ta", "1d", "1/3", "2/3", 0.5], ["Se", "2g", 0, 0, 0.329]], "relaxed_in": "BLYP", "starting_structure": "a measured one from the Crystallography Open Database", "before_relaxation": {"space_group": "P-6m2", "cell": {"a": 3.44, "c": 9.35}, "sites": [["Pb", "1a", 0, 0, 0], ["Ta", "1d", "1/3", "2/3", 0.5], ["Se", "2g", 0, 0, 0.31]]}}, "values": {"volume_Å3_per_atom": 26.77, "density_g_per_cm3": 8.47, "formation_energy_eV_per_atom": -0.638, "band_gap_eV": 0.0, "magnetic_order": "none"}, "measured": ["Measured at an unlisted temperature: a = 3.440 Å and c = 9.350 Å (Physica B and C (Netherland) 99, 121, 1980; COD 1537921). The relaxed volume is 11.8% larger. In the measured cell, the relaxed fractional coordinates put every atom within 0.18 Å of its measured place. One Pb atom's 2 nearest Se in the measured crystal lie at a mean of 2.90 Å, and in the relaxed one the same atoms lie at a mean of 3.19 Å. Either the calculation or the measurement may be at fault, since published coordinates are often much less sure than the cell."], "notes_on_the_results": {"notes": ["Relaxed PbTaSe₂: space group P-6m2, 4 atoms in the primitive cell, 26.77 Å³ per atom, 8.47 g/cm³", "Neighbours: Pb has 2 Se at 3.19 Å (180° apart) and 6 Pb at 3.57 Å. Ta has 6 Se at 2.65 Å and 6 Ta at 3.57 Å [TaSe₆ trigonal prism]. Se has 3 Ta at 2.65 Å and 1 Pb at 3.19 Å.", "DFT ends in this structure both from the starting structure and from a learned potential's guess.", "Formation energy: −0.638 eV per atom, from fcc Pb (space group Fm-3m), bcc Ta (space group Im-3m) and trigonal Se (space group P3_121).", "Magnetism: no moments. No lower state came from starting with parallel or opposed spins.", "Band gap (BLYP): none, so it is a metal. The density of states at the Fermi level, averaged over about 0.1 eV, is 0.49 per eV per atom."]}, "run_times": {"this_calculation": ["BLYP single point, 9 runs: from 5 s (4 atoms, 147 k-points, spin-polarised) to 13 s (8 atoms, 200 k-points, spin-polarised, light settings) on 4 vCPUs (AMD EPYC), summing to 71 s.", "BLYP relaxation, 5 runs (4 atoms): from 6 s (192 k-points, 5 steps) to 20 s (2,527 k-points, 5 steps) on 4 vCPUs (AMD EPYC), summing to 50 s.", "BLYP single point with band energies (4 atoms, 484 k-points, bands at 162 k-points): 10 s on 4 vCPUs (AMD EPYC).", "Together these used 8.7 vCPU-minutes."]}}